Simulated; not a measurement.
{"formula": "RhGeS", "space_group": "P2_1", "property": "band gap", "method": {"name": "HSE06, without phonons or spin–orbit coupling, but for the values that name the coupling", "program": "dft"}, "notes": ["HSE06's band edges were sought on its k-mesh, at points where the ground state's bands lie at or near their edges, and where its own levels pointed to a narrower gap. So a place that symmetry doesn't fix is usually taken from those bands, and is only rough.", "Coordinates of k are in the reciprocal axes of the conventional cell."], "caution": "The crystal's structure or ground state is in some doubt; see the notes after the results.", "structure": {"cell": {"a": 5.976, "b": 5.961, "c": 6.061, "beta": 113.91}, "sites": [["Ge", "2a", 0.1545, 0, 0.1185], ["Ge", "2a", 0.3396, 0.4964, 0.4335], ["Rh", "2a", 0.2621, 0.1305, 0.5487], ["Rh", "2a", 0.2852, 0.6296, 0.0349], ["S", "2a", 0.1532, 0.7449, 0.6224], ["S", "2a", 0.3355, 0.2502, 0.9365]], "relaxed_in": "r²SCAN", "starting_structure": "a guess, made by putting other elements into a known structure and scaling its cell"}, "values": {"band_gap_eV": 0.98, "gap_type": "indirect", "valence_top_at": "near k = (0.5, 0.36, 0)", "conduction_bottom_at": "zone-boundary point k = (0, 0, 0.5)", "least_direct_gap_eV": 1.2, "least_direct_gap_at": "zone-boundary point k = (0, 0, 0.5)", "band_gap_with_spin_orbit_eV": 0.95}, "ground_state": {"method": "r²SCAN", "program": "dft", "energy_above_hull_meV_per_atom": 16, "band_gap_eV": 0.59, "magnetic_order": "none"}, "notes_on_the_results": {"notes": ["The gap with spin–orbit coupling is HSE06's, less the 0.03 eV that the coupling takes from the gap in r²SCAN on this structure.", "The remaining notes are on the crystal's structure and ground state.", "The crystal lies 16 meV per atom above another structure of this formula, one built by analogy in space group Pbca."], "on_the_method": {"known_error": "In our tests on 13 compounds of Ru, Rh or Os without moments, to which it gave under 2.3 eV, HSE06's gap was always wider than the measured one, by 0.35 eV on average."}}, "run_times": {"this_property": ["HSE06 single point with band energies (12 atoms, 80 k-points, bands at 11 k-points): 61 s on 16 vCPUs (AMD EPYC).", "HSE06 single point (12 atoms, 80 k-points): 86 s on 16 vCPUs (AMD EPYC).", "r²SCAN+SOC single point with band energies (12 atoms, 72 k-points, with a search for the band edges over many further k-points): 57 s on 16 vCPUs (AMD EPYC).", "Together these used 54 vCPU-minutes.", "Of these, the runs added for a study of the band edges with spin–orbit coupling (methods run: r²SCAN+SOC) used 15 vCPU-minutes.", "A calculation may also rest on runs that weren't added for it."]}}